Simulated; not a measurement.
{"formula": "Sc6RuCu5", "space_group": "Cmmm", "property": "Mössbauer parameters", "of": {"nucleus": "99Ru"}, "method": {"name": "r²SCAN", "program": "dft", "known_error": "In our tests its isomer shifts missed 11 measured ones by 0.06 mm/s on average, of a range of 1.9."}, "notes": ["The parameters are for atoms at rest. Velocities are for the γ ray of 89.4 keV. The coupling is eQVzz, for the excited level's tabulated quadrupole moment Q of +231 mb (Stone, IAEA, INDC(NDS)-0833, 2021).", "The isomer shift is against Ru metal, from the density at the nucleus by a straight line that is fitted to the measured shifts of 11 sites. Four of those are complex ions, which we calculated in salts of our own choice. We haven't compared this nucleus's calculated couplings with measured ones."], "caution": "Some of these results are doubtful; see the notes after them.", "structure": {"cell": {"a": 4.582, "b": 13.765, "c": 6.413}, "sites": [["Sc", "4k", 0, 0, 0.246], ["Sc", "8n", 0, 0.335, 0.2471], ["Ru", "2b", 0.5, 0, 0], ["Cu", "2c", 0.5, 0, 0.5], ["Cu", "4i", 0, 0.1631, 0], ["Cu", "4j", 0, 0.1658, 0.5]], "relaxed_in": "r²SCAN", "starting_structure": "a calculated one from the Alexandria database"}, "values": {"sites": {"Ru": {"isomer_shift_mm_per_s": 0.13, "quadrupole_coupling_mm_per_s": 0.13, "Vzz_1e21_V_per_m2": 1.67, "asymmetry": 0.19, "Vzz_axis": "along c"}}}, "ground_state": {"method": "r²SCAN", "program": "dft", "energy_above_hull_meV_per_atom": 5, "magnetic_order": "none"}, "notes_on_the_results": {"notes": ["At Ru, a coarser mesh of k-points changes the quadrupole coupling by 0.02 mm/s.", "By Löwdin's projections, Ru's d orbitals hold 7.65 electrons, and dxy + dx²−y² − (dxz + dyz)/2 − dz² is −0.01, with z along the axis of Vzz. These counts move charge from anions to cations, so they compare only between sites with like neighbours, and to about 0.03 electron. A positive imbalance makes Vzz more positive, but uneven p orbitals, which aren't counted, often outweigh it."]}, "run_times": {"this_property": ["r²SCAN single point with electric field gradients (12 atoms, 900 k-points): 31 s on 16 vCPUs (AMD EPYC).", "r²SCAN single point with electric field gradients (12 atoms, 432 k-points): 49 s on 4 vCPUs (AMD EPYC).", "r²SCAN single point (12 atoms, 432 k-points): 65 s on 4 vCPUs (AMD EPYC).", "Together these used 16 vCPU-minutes."]}}